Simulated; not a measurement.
{"formula": "SiC", "space_group": "P3m1", "property": "surface energy and band edges", "of": {"face": "(0 0 0 1)", "terminations": ["C, with Si at 0.62 Å beneath it as cut", "Si, with C at 0.63 Å beneath it as cut"], "pattern": "1 of 2 that end so"}, "method": {"name": "r²SCAN on a slab", "program": "dft"}, "notes": ["The cut breaks 12.2 Si–C (1.89 Å) bonds per nm², for the two new faces together.", "The slab's two sides differ, so its energy and stress are their means, and any pair of numbers is in the order of the terminations.", "The slab is bare and stoichiometric. A learned potential (PET-OMat) chose its cut.", "The remaining notes are on the crystal's structure and ground state.", "The gap in r²SCAN is typically 20 to 30% too narrow, by our tests."], "caution": "Some of these results are doubtful; see the notes after them.", "structure": {"cell": {"a": 3.079, "c": 35.243}, "sites": [["Si", "1a", 0, 0, 0], ["Si", "1a", 0, 0, 0.143], ["Si", "1a", 0, 0, 0.3572], ["Si", "1a", 0, 0, 0.5714], ["Si", "1a", 0, 0, 0.7143], ["Si", "1b", "1/3", "2/3", 0.0715], ["Si", "1b", "1/3", "2/3", 0.2857], ["Si", "1b", "1/3", "2/3", 0.4286], ["Si", "1b", "1/3", "2/3", 0.6429], ["Si", "1b", "1/3", "2/3", 0.8572], ["Si", "1c", "2/3", "1/3", 0.2143], ["Si", "1c", "2/3", "1/3", 0.5], ["Si", "1c", "2/3", "1/3", 0.7857], ["Si", "1c", "2/3", "1/3", 0.9286], ["C", "1a", 0, 0, 0.0536], ["C", "1a", 0, 0, 0.1965], ["C", "1a", 0, 0, 0.4109], ["C", "1a", 0, 0, 0.6249], ["C", "1a", 0, 0, 0.7679], ["C", "1b", "1/3", "2/3", 0.1252], ["C", "1b", "1/3", "2/3", 0.3392], ["C", "1b", "1/3", "2/3", 0.4822], ["C", "1b", "1/3", "2/3", 0.6966], ["C", "1b", "1/3", "2/3", 0.9109], ["C", "1c", "2/3", "1/3", 0.2679], ["C", "1c", "2/3", "1/3", 0.5536], ["C", "1c", "2/3", "1/3", 0.8392], ["C", "1c", "2/3", "1/3", 0.9822]], "relaxed_in": "r²SCAN", "starting_structure": "a measured one from the Crystallography Open Database", "slab": {"atoms": 56, "thickness_A": 70.5, "surface_cell": {"a": 3.08, "b": 3.08, "gamma": 120.0}}}, "values": {"mean_surface_energy_J_per_m2": null, "ionisation_energy_eV": null, "electron_affinity_eV": null}, "ground_state": {"method": "r²SCAN", "program": "dft", "energy_above_hull_meV_per_atom": 0, "magnetic_order": "none"}, "notes_on_the_results": {"notes": ["As cut, the slab has an electric field inside, from a polar cut or from charge that passes between its sides, and it wasn't relaxed. Another termination of this face needn't have one. Such a field tilts a slab's levels, and makes its energy depend on its thickness. So its figures are unreliable, and none is given as a value."], "on_the_method": {"known_error": "None applies, since it gives no value."}}, "run_times": {"this_property": ["The learned potential PET-OMat, first guess at the structure, which DFT may not use (28 atoms): 10 s on 4 vCPUs (Intel Xeon).", "The learned potential PET-OMat, screening and relaxations of candidate slabs, 5 runs: from 57 s (at most 128 atoms, 1 face) to 4.8 min (at most 200 atoms, 6 faces) on 16 vCPUs, summing to 14 min.", "r²SCAN relaxation in a fixed cell, 3 runs (cell with vacuum): from 95 s (196 atoms, 4 k-points, 5 steps) to 4.3 min (308 atoms, 5 k-points, 4 steps) on 16 vCPUs (AMD EPYC), summing to 7.8 min.", "r²SCAN relaxation in a fixed cell (112 atoms, 24 k-points, cell with vacuum, 6 steps): 11 s on one H100 GPU.", "r²SCAN single point, 6 runs (cell with vacuum): from 16 s (56 atoms, 49 k-points) to 6.6 min (168 atoms, 36 k-points) on 16 vCPUs (AMD EPYC), summing to 18 min.", "r²SCAN single point, 5 runs: from 12 s (28 atoms, 49 k-points) to 5.8 min (28 atoms, 900 k-points) on 4 vCPUs (Intel Xeon), summing to 11 min.", "r²SCAN single point (28 atoms, 648 k-points): 3 s on one H100 GPU.", "r²SCAN single point with band energies (308 atoms, 6 k-points, bands at 14 k-points, cell with vacuum): 10 min on 16 vCPUs (AMD EPYC).", "r²SCAN single point with band energies (28 atoms, 49 k-points, bands at 1 k-point): 7 s on 4 vCPUs (Intel Xeon 6975P-C).", "HSE06 single point with band energies (28 atoms, 64 k-points, bands at 1 k-point): 41 s on 16 vCPUs (AMD EPYC).", "r²SCAN single point with band energies (28 atoms, 64 k-points, bands at 1 k-point): 15 s on 4 vCPUs (Intel Xeon).", "r²SCAN single point, 16 runs: from 8 s (56 atoms, 49 k-points, cell with vacuum) to 14 min (168 atoms, 36 k-points, cell with vacuum) on 16 vCPUs, summing to 59 min.", "r²SCAN single point (28 atoms, 70 k-points): 14 s on 4 vCPUs (AMD EPYC).", "HSE06 single point, 4 runs (cell with vacuum): from 4.3 min to 17 min (both of those: 112 atoms, 7 k-points) on 16 vCPUs, summing to 45 min.", "r²SCAN relaxation in a fixed cell, 7 runs (cell with vacuum): from 3.1 min (112 atoms, 6 k-points, 9 steps) to 9.7 min (112 atoms, 24 k-points, 6 steps) on 16 vCPUs, summing to 34 min.", "Together these used 51 vCPU-hours and 14 s of an H100.", "These runs were for 6 cuts of its faces together."]}}